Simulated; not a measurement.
{"formula": "Hf2Au", "space_group": "I4/mmm", "property": "relaxed structure and ground state", "method": {"name": "r²SCANh", "program": "dft", "in_general": "The crystal is relaxed with density functional theory in a plane-wave PAW code, using r²SCANh, a hybrid of r²SCAN with a tenth of exact exchange, with spin. DFT starts from a learned potential's guess (PET-MAD or PET-OMat) where that lies near the starting structure, and from the starting structure too where the guess goes far. A few collinear magnetic orders are tried wherever a moment survives, and the relaxation keeps the starting symmetry unless such an order lowers it. All this is at 0 K, for perfectly ordered crystals, without zero-point energy, spin–orbit coupling, a Hubbard U or long-range dispersion forces. Here r²SCAN relaxes each crystal first and searches its magnetic orders. r²SCANh then relaxes it again on a coarser k-mesh, and its energy is corrected to the usual mesh by the change that r²SCAN shows between the two. That leaves an error of about 2 meV per atom in an insulator, and up to 20 in a metal. Where both functionals give a crystal no moments and a gap of over 0.15 eV, and r²SCAN shows that the coarser mesh displaces its structure, that is corrected in the same way."}, "notes": ["r²SCANh began from r²SCAN's result, and ran on a coarser k-mesh. Its energy is corrected to the usual mesh by the change that r²SCAN shows between the two, which in a metal leaves it uncertain by 5 to 20 meV per atom."], "structure": {"cell": {"a": 3.228, "c": 11.693}, "sites": [["Hf", "4e", 0, 0, 0.3379], ["Au", "2a", 0, 0, 0]], "relaxed_in": "r²SCANh", "starting_structure": "a measured one from the Crystallography Open Database", "before_relaxation": {"space_group": "I4/mmm", "cell": {"a": 3.231, "c": 11.606}, "sites": [["Hf", "4e", 0, 0, 0.34], ["Au", "2a", 0, 0, 0]]}}, "values": {"volume_Å3_per_atom": 20.3, "density_g_per_cm3": 15.1, "formation_energy_eV_per_atom": -0.47, "band_gap_eV": 0.0, "magnetic_order": "none"}, "measured": ["Measured at an unlisted temperature: a = 3.231 Å and c = 11.606 Å (Transactions of the Metallurgical Society of AIME 224, 195, 1962; COD 1510176). The relaxed volume is 0.6% larger. In the measured cell, the relaxed fractional coordinates put every atom within 0.03 Å of its measured place."], "notes_on_the_results": {"notes": ["Relaxed Hf₂Au: space group I4/mmm, 3 atoms in the primitive cell, 20.30 Å³ per atom, 15.10 g/cm³", "Neighbours: Hf has 4 Au at 2.97 Å and 9 Hf (4 at 3.07, 4 at 3.23 and 1 at 3.79 Å). Au has 8 Hf at 2.97 Å and 4 Au at 3.23 Å [cuboctahedron].", "Formation energy: −0.470 eV per atom, from hcp Hf (space group P6_3/mmc) and fcc Au (space group Fm-3m).", "Magnetism: no moments. No lower state with moments came from a search in r²SCAN.", "r²SCAN had relaxed the crystal to 20.30 Å³ per atom.", "Band gap (r²SCANh): none, so it is a metal."]}, "run_times": {"this_calculation": ["r²SCAN single point, 6 runs (3 atoms): from 4 s (512 k-points) to 9 s (3,456 k-points) on 4 vCPUs (AMD EPYC), summing to 37 s.", "r²SCAN relaxation (3 atoms, 800 k-points, 5 steps): 8 s on 4 vCPUs (AMD EPYC).", "r²SCAN relaxation (3 atoms, 3,456 k-points, 4 steps): 9 s on 16 vCPUs (AMD EPYC).", "r²SCANh relaxation (3 atoms, 512 k-points, 4 steps): 61 min on 16 vCPUs (Intel Xeon).", "Together these used 16 vCPU-hours."]}}